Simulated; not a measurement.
{"formula": "BaIr2Cu", "space_group": "R3m", "property": "optical response and colour of a metal", "method": {"name": "r²SCAN", "program": "dft", "known_error": "In our tests on 21 metals, its reflectance near 633 nm missed the measured one by 4 percentage points in the median, but by 19 to 28 in copper, TiN and AuAl₂, and in an earlier test by 38 in VN."}, "notes": ["The spectrum is that of independent particles, without local fields or spin–orbit coupling. The free electrons' damping isn't calculated, but taken as 0.1 eV. The transitions between bands are smeared by 0.1 eV, and their lifetimes, which would smooth peaks and dips, are left out.", "A reflectance is a flat surface's at normal incidence, and the colour is that of its mirror reflection in daylight. They and ε are means over polarisations. The film is free-standing and has that mean ε, and the sunlight is AM1.5G. The sphere is far smaller than the wavelength, and a value for a range is a mean over photon energy. The dip is the lowest clear local minimum from 390 to 750 nm, and its place is only rough.", "r²SCAN puts the filled d bands of Cu too high, so any transitions from them begin too low, in a true metal by some tenths of an eV. These are the figures of the magnetic order that is given, and can change much with that order. The plasma energy and colour can be far off if the moments are false.", "The lowest plasmon is taken as the first energy at which ε₁ rises through zero with an ε₂ under 2, or under 5 if that zero is sharp. The strongest peak of energy loss can lie far higher. Over 8 eV ε₁ often grazes zero, so the plasmon can be many eV wide, and another zero could have counted. Its energy hasn't been tested against measurement.", "The remaining notes are on the crystal's structure and ground state.", "The magnetic orders were compared without spin–orbit coupling, which is strong on Ir, and can change which is lowest.", "r²SCAN can give a metal moments that are too large, or that the real one lacks, and can choose the wrong order."], "caution": "The crystal's structure or ground state is in some doubt; see the notes after the results.", "values": {"unscreened_plasma_energy_of_free_electrons_eV": 4.39, "least_unscreened_plasma_energy_over_polarisations_eV": 1.43, "polarisation_of_plasmon_and_onset": "across c", "lowest_plasmon_eV": 9.7, "interband_onset_eV": null, "reflectance_percent": {"450 nm": 44, "550 nm": 44, "633 nm": 45, "650 nm": 45}, "permittivity_at_633_nm": {"ε1": 4.5, "ε2": 13}, "dip_in_reflectance": {"wavelength_nm": 420, "reflectance_percent": 43}, "interband_ε2": {"0.5 eV": 25, "0.75 eV": 13, "1 eV": 9.6, "1.25 eV": 12, "1.5 eV": 12, "2 eV": 13, "3 eV": 12, "5 eV": 6.5}, "colour_CIELAB": {"L*": 72, "a*": 0, "b*": 0, "C*": 0}, "sunlight_absorbed_by_an_opaque_piece_percent": 52, "daylight_through_a_10_nm_film_percent": 33, "width_of_hyperbolic_range_eV": 0.47, "absorption_of_a_small_sphere_in_water_um2_per_um3": {"400 to 700 nm": 13, "700 to 1350 nm": 5.7}, "mean_interband_ε2_from_800_to_2500_nm": 13}, "structure": {"cell": {"a": 4.368, "c": 16.655}, "sites": [["Ba", "3a", 0, 0, 0], ["Ir", "3a", 0, 0, 0.1844], ["Ir", "3a", 0, 0, 0.5105], ["Cu", "3a", 0, 0, 0.8178]], "relaxed_in": "r²SCAN", "starting_structure": "a calculated one from the Alexandria database"}, "ground_state": {"method": "r²SCAN", "program": "dft", "energy_above_hull_meV_per_atom": 44, "magnetic_order": "ferromagnetic", "kind_of_order_is_decided_in_this_method": false}, "notes_on_the_results": {"notes": ["The free electrons' plasma energy is 4.39 eV (5.3 across c and 1.4 along c). The plasmon is given for light polarised across c, where the crystal conducts best. That polarisation's ε₁ first rises through zero at 1.59 eV, but with an ε₂ of 17 that is too damped to count as a plasmon. The lowest zero that is sharp, or has little loss, is the plasmon at 9.70 eV.", "Up to 8 eV, the mean ε₂ of the transitions between bands has a local peak of 13 at 3.2 eV. For light polarised across c, the ε₂ of the transitions between bands is already over 1 at 0.3 eV, the lowest energy that is looked at, so no onset is given. A clear window, in which it stays under 1 just above the plasmon, is looked for only where the plasmon lies under 5 eV.", "At 633 nm, by axis, ε is 0.26 + 17i across c and 13 + 5.1i along c. Depending on the polarisation, it reflects 51% across c and 34% along c, a contrast of 17 points.", "The absorption of a small sphere of it in water has no strong, clear peak between 0.5 and 5 eV, but rises to 85 μm² per μm³ by 5 eV. The sphere's plasmon needs ε₁ near −3.5 and a small ε₂.", "From 0.50 eV to 0.97 eV the crystal is hyperbolic: ε₁ is negative for one polarisation and positive for another, and in both larger in size than ε₂. The loss matters least at 0.68 eV, where ε is −52 + 31i across c and 7.0 + 2.4i along c. Its lower end is set by the positive ε₁, and just beyond it ε is 3.4 + 3.7i along c. Its upper end is set by the negative ε₁, and just beyond it ε is −16 + 17i across c.", "The remaining notes are on the crystal's structure and ground state.", "The magnetic order is undecided, since the lowest states are too close to rank with confidence."]}, "run_times": {"this_property": ["r²SCAN single point with independent-particle optics (4 atoms, 2,704 k-points, 42 empty bands, spin-polarised): 28 min on 16 vCPUs (AMD EPYC)."]}}